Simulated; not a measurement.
{"formula": "HfZr6Nb", "space_group": "Amm2", "property": "orbital make-up of the electronic states", "method": {"name": "r²SCAN, with Löwdin's projections of the states", "program": "our DFT code", "known_error": "In our tests on 61 crystals, our DFT code and VASP agreed within 0.05 eV on a centre and 1 point on a share nine times in ten, but another choice of orbitals often changes a share by 10 to 60% of itself, and typically moves a centre by 0.1 eV, or by 0.3 for an early metal's d and 0.7 for a metal's p."}, "notes": ["Our DFT code projects the states on free atoms' orbitals, made orthogonal by Löwdin's method, and our own script averages over energy, so counts and shares are approximate.", "A shell's centre is the mean energy of the middle 80% of its filled states, over all its element's atoms, and its marks are the means around their 10% and 90% points. Its count includes its share of the bonds, so a formally empty shell has one too.", "Energies are from the Fermi level, and states are counted down to −17 eV. A shell may have gaps between its marks, so its centre is a mean and needn't be a level. Weight in a distant band can pull a mark far out, and the centre too.", "Densities of states are of both spins, and are converged to about 5%, except beside narrow peaks and in dips. Those at the Fermi level are averaged over about 0.1 eV, so beside a steep edge they take in its tail.", "The rest of the states lies in shells that aren't named, such as most elements' outer s, or in no orbital, as between the atoms. Most metals' empty p shells aren't projected on, so their neighbours' counts and shares take in part of that weight.", "These states are calculated without spin–orbit coupling, which would split Hf 5d."], "values": {"filled_shells": {"Hf 5d": {"electrons_per_atom": 2.9, "centre_eV": -1.44, "lower_mark_eV": -2.7, "upper_mark_eV": -0.3}, "Zr 4d": {"electrons_per_atom": 3.1, "centre_eV": -1.48, "lower_mark_eV": -2.8, "upper_mark_eV": -0.4}, "Nb 4d": {"electrons_per_atom": 4.4, "centre_eV": -1.41, "lower_mark_eV": -2.7, "upper_mark_eV": -0.4}}, "states_at_the_fermi_level_per_eV_per_atom": 0.86, "mean_states_per_eV_per_atom_in_ranges_from_the_fermi_level": {"−1.5 to 0 eV": 1.27, "−0.3 to 0 eV": 0.94, "0 to 0.3 eV": 1.06, "0 to 1.5 eV": 1.2}, "shares_at_the_fermi_level_percent": {"Zr 4d": 62, "Nb 4d": 14, "Hf 5d": 11, "the rest": 13}, "states_at_the_fermi_level_per_eV_per_atom_of_its_element": {"Hf 5d": 0.73, "Zr 4d": 0.71, "Nb 4d": 0.94}}, "structure": {"cell": {"a": 4.741, "b": 7.973, "c": 9.519}, "sites": [["Hf", "2a", 0, 0, 0], ["Zr", "2b", 0.5, 0, 0.2112], ["Zr", "2b", 0.5, 0, 0.7714], ["Zr", "4d", 0, 0.221, 0.271], ["Zr", "4e", 0.5, 0.2147, 0.4995], ["Nb", "2a", 0, 0, 0.5578]], "relaxed_in": "r²SCAN", "starting_structure": "a calculated one from the Alexandria database"}, "ground_state": {"method": "r²SCAN", "program": "our DFT code", "energy_above_hull_meV_per_atom": 89, "magnetic_order": "none"}, "notes_on_the_results": {"notes": ["Within 1.5 eV of the Fermi level the density of states, per eV and atom and averaged over about 0.1 eV, is highest (1.49) at −0.85 eV. Within 1.5 eV of the Fermi level it is lowest (0.86) at the Fermi level."]}, "run_times": {"this_property": ["Our DFT code, r²SCAN single point with density of states (8 atoms, 288 k-points, 1,694-point k-mesh for the density of states): 35 s on 16 vCPUs (AMD EPYC)."]}}